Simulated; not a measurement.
{"formula": "Li2GeVO5", "space_group": "P4/nmm", "property": "band gap", "method": {"name": "HSE06, without phonons or spin–orbit coupling", "program": "dft", "known_error": "In our tests on seven magnetic oxides of Ti or V, HSE06's gap was 0.9 to 2.2 eV wider than the measured one."}, "notes": ["Whether the gap is direct is judged in the zone of the magnetic cell, which is twice as large as the crystal's primitive cell and folds its bands.", "Excitations within a partly filled d shell can absorb light far below this gap.", "The remaining notes are on the crystal's structure and ground state.", "r²SCAN+U can choose the wrong magnetic order, or give one to a crystal that really has none.", "A U can give moments to a compound with one d electron that really has none, as it does the metal SrVO₃, and VO₂, whose ions really pair."], "caution": "The crystal's structure or ground state is in some doubt; see the notes after the results.", "values": {"band_gap_eV": 3.74, "gap_type": "indirect", "least_direct_gap_eV": 3.82, "sizes_of_the_largest_moments_within_atomic_spheres_μB": {"V": 0.71}}, "structure": {"origin_choice": 2, "cell": {"a": 6.508, "c": 4.511}, "sites": [["Li", "4d", 0, 0, 0], ["Ge", "2b", 0.75, 0.25, 0.5], ["V", "2c", 0.25, 0.25, 0.4046], ["O", "2c", 0.25, 0.25, 0.7672], ["O", "8i", 0.25, 0.5356, 0.2655]], "relaxed_in": "r²SCAN+U (U = 1 eV on V)", "starting_structure": "a calculated one from the Materials Project"}, "ground_state": {"method": "r²SCAN+U", "program": "dft", "energy_above_hull_meV_per_atom": 3, "band_gap_eV": 2.07, "magnetic_order": "antiferromagnetic", "kind_of_order_is_decided_in_this_method": false}, "notes_on_the_results": {"notes": ["The remaining notes are on the crystal's structure and ground state.", "The magnetic order is undecided, since the lowest states are too close to rank with confidence.", "The gap depends on the order: in r²SCAN+U and on the same k-points, another state, with a net moment of 1.0 μB per formula unit, has a gap that is 0.28 eV narrower."]}, "run_times": {"this_property": ["HSE06 single point with band energies (36 atoms, 45 k-points, bands at 7 k-points, spin-polarised): 68 s on 32 vCPUs (AMD EPYC)."]}}